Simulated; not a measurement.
{"formula": "Ba3Er2Cu2PtO10", "space_group": "C2/m", "property": "band gap", "method": {"name": "HSE06, without phonons or spin–orbit coupling, but for the values that name the coupling", "program": "our DFT code", "known_error": "In our tests on nine magnetic oxides of copper, HSE06's gap was always wider than the measured one, by 1.4 eV on average."}, "notes": ["HSE06's band edges were sought on its k-mesh, at points where the ground state's bands lie at or near their edges, and where its own levels pointed to a narrower gap. So a place that symmetry doesn't fix is usually taken from those bands, and is only rough.", "Real 4f levels can lie within the gap, and absorb light below it.", "Excitations within a partly filled d shell can absorb light far below this gap.", "That is with the moments along c, and is only an estimate, since a magnet's band edges may be other states in the two methods.", "Coordinates of k are in the reciprocal axes of the conventional cell.", "The remaining notes are on the crystal's structure and ground state.", "Er is calculated as trivalent, with its 4f electrons held in the core, so their moment and levels are left out. Its PAW file is pslibrary's, regenerated with an added f projector that was set by agreement with VASP.", "The ground state's values with spin–orbit coupling are our DFT code's without it, plus the changes that VASP finds in r²SCAN, since our DFT code can't add it with our PAW files that hold 4f electrons in the core.", "r²SCAN can choose the wrong magnetic order, or give one to a crystal that really has none."], "values": {"band_gap_eV": 3.46, "gap_type": "indirect", "valence_top_at": "Γ", "conduction_bottom_at": "near k = (0.95, 0.35, −0.06)", "least_direct_gap_eV": 3.51, "least_direct_gap_at": "zone-boundary point k = (1, 0, 0)", "band_gap_with_spin_orbit_eV": 3.44, "sizes_of_the_largest_moments_within_atomic_spheres_μB": {"Cu": 0.69}}, "structure": {"cell": {"a": 12.417, "b": 5.8, "c": 7.363, "beta": 105.68}, "sites": [["Ba", "2a", 0, 0, 0], ["Ba", "4i", 0.1528, 0, 0.5397], ["Er", "4i", 0.3107, 0, 0.1255], ["Cu", "4i", 0.4104, 0, 0.8004], ["Pt", "2d", 0, 0.5, 0.5], ["O", "4i", 0.3326, 0, 0.4491], ["O", "8j", 0.0183, 0.281, 0.7206], ["O", "8j", 0.184, 0.2714, 0.1262]], "relaxed_in": "r²SCAN", "starting_structure": "a calculated one from the Materials Project"}, "ground_state": {"method": "r²SCAN", "program": "our DFT code", "energy_above_hull_meV_per_atom": 0, "band_gap_eV": 1.48, "band_gap_with_spin_orbit_eV": 1.46, "magnetic_order_without_4f_moments": "antiferromagnetic"}, "notes_on_the_results": {"notes": ["The gap with spin–orbit coupling is HSE06's, less the 0.02 eV that the coupling takes from the gap in VASP's r²SCAN on this structure."]}, "run_times": {"this_property": ["Our DFT code, HSE06 single point with band energies (18 atoms, 30 k-points, bands at 6 k-points, spin-polarised): 6.2 min on 16 vCPUs (AMD EPYC)."]}}